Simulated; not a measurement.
{"title": "BH₃(g) → BH₂* + H*, at the two atoms of one dimer (bare Si and bare Si) on Si(001)-2×1, strained by −3.0% in its plane", "sort": "dissociative adsorption", "process": "epitaxy on Si from the vapour, or its doping, pretreatment or contamination", "equation": "BH₃(g) → BH₂* + H*", "surface": "Si(001)-2×1, strained by −3.0% in its plane: rows of dimers, eight to a cell. It is clean. The site is the two atoms of one dimer (Si and Si), which are bare. In the equation, * marks a group on the surface.", "molecules": ["borane"], "series": [{"series": "dissociative adsorption, as the strain changes (reaction: BH₃(g) → BH₂* + H*; crystal: Si; face: (001)-2×1; cover of the other sites: none; at the two atoms of one dimer (bare Si and bare Si))", "what_changes": "the strain", "here": "strained by −3.0% in its plane"}, {"series": "dissociative adsorption, as the reaction changes (crystal: Si; face: (001)-2×1; cover of the other sites: none; strain: strained by −3.0% in its plane; at the two atoms of one dimer (bare Si and bare Si))", "what_changes": "the reaction", "here": "BH₃(g) → BH₂* + H*"}, {"series": "dissociative adsorption, as the crystal changes (reaction: BH₃(g) → BH₂* + H*; face: (001)-2×1; cover of the other sites: none; site: the two atoms of one dimer; strain: strained by −3.0% in its plane)", "what_changes": "the crystal", "here": "Si, at the two atoms of one dimer (bare Si and bare Si)"}], "method": {"slab": "The slab has 7 atomic layers, and was built, before its strain, at the bulk's r²SCAN+rVV10 lattice constants. Its lowest two layers are held, as is the underside's ending of H. The top's reconstruction and cover were chosen, and weren't tested against others. For this record DFT relaxed all but the 64 held atoms of the slab's 144 (Si₁₁₂H₃₂), in a periodic cell of 14.91 by 14.91 Å at 90° (2.22 nm²) that is 25 Å high.", "dft": "Plane-wave PAW DFT in our DFT code, with a cutoff of 510 eV (around which the plane waves fade out), the single k-point (0.25, 0.25), Gaussian smearing of 0.02 eV and a dipole correction. Each gas is one molecule in a box, at the same cutoff. Structures were converged on r²SCAN+rVV10's own forces, to 0.03 eV/Å unless a doubt says otherwise, by our optimiser, in which a learned potential only chooses the next point. Each energy is then a single point with a search for lower electronic states, magnetic ones included. The values in HSE06-D3(BJ), rev-vdW-DF2 and RPBE are such single points on r²SCAN+rVV10's structures, and not those methods' own minima or saddles. RPBE has no dispersion term, so can put a state that dispersion binds, as it does a large adsorbed molecule, far too high.", "search": "Paths were searched with the potential PET-MAD (PET-MAD-S 1.6, learned from r²SCAN without spin), with D3(BJ) added. From 2 choices of reacting atoms it relaxed 214 poses with the bonds half made, tried to climb from 24 of them to saddles, and drove the bonds from 20 other starts, and found 19 paths, repeats included. Some of those tries were on this slab with its other bare atoms of group IV capped by H, since the potential can let them catch the fragments. A saddle from there was only a first guess on the bare slab. 3 of the lowest paths were then tried in DFT. The record gives one that runs downhill from the gas if there is one, and otherwise the lowest, preferring those without side reactions. Each saddle has a negative curvature in DFT, and was followed down on both sides. A lower path, or another reaction altogether, may exist. Any barrier between the gas and the path's start wasn't searched for in DFT.", "zero_point_terms": "They are harmonic, from the vibrations of 10 atoms at and around the reacting bonds, with all the others held. Each is for r²SCAN+rVV10's own states, and needn't suit a method whose value is between others.", "warnings": "The optimiser's points go through the program's interface for dynamics, which can warn of a trajectory's energy whenever the search jumps to an unrelated structure. A real change of electronic state at a given structure shows against its single point, and is then listed as a doubt."}, "known_errors": ["This sort of step missed our check against measurements. Against 3 measured activation energies of hydrides' and HCl's sticking on Si(001) and Ge(001), with zero-point terms added and the lowest of our mechanisms for each, r²SCAN+rVV10 was off by 0.33 eV on average (98% of their mean size), and too low in each. On the same structures the error was 0.26 eV (77%) in HSE06-D3(BJ), 0.21 eV (62%) in rev-vdW-DF2, 0.19 eV (57%) in RPBE. An apparent activation energy of sticking is only a rough measure of the saddle's energy from the gas.", "In 94 random steps of this kind, a second search with two to four times the tries found a path more than 0.1 eV lower, or one with no barrier, in 6, where barriers averaged 1.0 eV. Six slower ones hadn't ended, and neither search can find a mechanism that wasn't among its routes.", "On our structures, mostly of non-metals, VASP's single points repeated 133 of r²SCAN+rVV10's barriers to 0.008 eV on average (1% of their mean size), and 159 reaction energies to 0.012 eV (1%). A finer k-mesh moved such values by under 0.01 eV on average (under 1%), and by 0.17 eV at most.", "Energies are electronic ones, extrapolated to no smearing, with no zero-point, thermal or entropy terms and no spin–orbit coupling. They hold for this slab and coverage, and the slab's size wasn't varied for this case."], "doubts": ["Some of these results are doubtful; see the notes after them."], "reacting_bonds": {"site_and_mechanism": "BH₂ goes to a surface Si atom and H to the other", "bonds_to_form": ["B145–Si11", "H146–Si12"], "bonds_to_break": ["B145–H146"]}, "outcome": "One saddle was found on the path.", "values": [{"quantity": "barrier", "definition": "The energy of the saddle less that of the path's start.", "eV": {"r²SCAN+rVV10": 0.08, "HSE06-D3(BJ)": 0.08, "rev-vdW-DF2": 0.07, "RPBE": 0.08}, "agreement": "The slab's 3 methods with dispersion span 0.01 eV.", "zero_point_term_to_add_eV": {"r²SCAN+rVV10": -0.05}}, {"quantity": "saddle's energy from the gas", "definition": "The energy of the saddle less that of the reactants apart. It's negative where the saddle lies below the gas's level.", "eV": {"r²SCAN+rVV10": -2.04, "HSE06-D3(BJ)": -1.99, "rev-vdW-DF2": -1.82, "RPBE": -1.47}, "agreement": "The slab's 3 methods with dispersion agree on the sign, and span 0.22 eV, or 11% of r²SCAN+rVV10's value. RPBE, without dispersion, has the same sign as r²SCAN+rVV10.", "zero_point_term_to_add_eV": {"r²SCAN+rVV10": 0.06}}, {"quantity": "reverse barrier", "definition": "The energy of the saddle less that of the path's end.", "eV": {"r²SCAN+rVV10": 0.04, "HSE06-D3(BJ)": 0.03, "rev-vdW-DF2": 0.04, "RPBE": 0.04}, "agreement": "The slab's 3 methods with dispersion span 0.01 eV.", "zero_point_term_to_add_eV": {"r²SCAN+rVV10": -0.01}}, {"quantity": "adsorption energy", "definition": "The energy of the path's start less that of the reactants apart. It's negative where the gas binds. In that state Si11–B145 formed already, though none of the step's bonds has parted. Only places near the reacting sites were searched.", "eV": {"r²SCAN+rVV10": -2.12, "HSE06-D3(BJ)": -2.07, "rev-vdW-DF2": -1.89, "RPBE": -1.55}, "agreement": "The slab's 3 methods with dispersion agree on the sign, and span 0.23 eV, or 11% of r²SCAN+rVV10's value. RPBE, without dispersion, has the same sign as r²SCAN+rVV10.", "zero_point_term_to_add_eV": {"r²SCAN+rVV10": 0.11}}, {"quantity": "reaction energy", "definition": "The energy of the path's end less that of the reactants apart. It's negative where the step releases energy. The product is the minimum in which this path ends, and may not be the lowest.", "eV": {"r²SCAN+rVV10": -2.08, "HSE06-D3(BJ)": -2.02, "rev-vdW-DF2": -1.86, "RPBE": -1.52}, "agreement": "The slab's 3 methods with dispersion agree on the sign, and span 0.22 eV, or 11% of r²SCAN+rVV10's value. RPBE, without dispersion, has the same sign as r²SCAN+rVV10.", "zero_point_term_to_add_eV": {"r²SCAN+rVV10": 0.07}}, {"quantity": "reaction energy to the lowest product found", "definition": "The same equation's energy, to the lowest product of a separate search over sites and conformers, which a learned potential proposed and DFT relaxed. No path to that product was calculated. This case's series take this value. Its route or site, before it relaxed: BH₂ goes to a surface Si atom and H to the other. In it Si11 is bonded to B145, Si23, Si12 and Si27; Si12 is bonded to H146, Si24, Si28 and Si11; B145 is bonded to H147, H148, Si11, Si27 and Si15; H146 is bonded to Si12.", "eV": {"r²SCAN+rVV10": -2.5, "HSE06-D3(BJ)": -2.43, "rev-vdW-DF2": -2.25, "RPBE": -1.82}, "agreement": "The slab's 3 methods with dispersion agree on the sign, and span 0.25 eV, or 10% of r²SCAN+rVV10's value. RPBE, without dispersion, has the same sign as r²SCAN+rVV10."}], "rate_constants": {"about": "log₁₀ of rates in s⁻¹ over one saddle at one site, by harmonic transition-state theory. Each takes its method's energies, and r²SCAN+rVV10's quantum vibrations of the atoms that the zero-point terms cover, with those under 50 cm⁻¹ raised to that. The spread is that of the methods with dispersion. It isn't the whole error, since tunnelling, other paths, anharmonic motion and the other atoms' entropy are left out. None is given where a barrier is too low for the theory, or from a molecule that the method binds by under 3kT. They haven't been checked against measurements, and aren't rates of growth or etching.", "tables": [{"of": "Backwards from the path's end over the saddle.", "rates": [{"celsius": 400, "log10_per_second": {"r²SCAN+rVV10": null, "HSE06-D3(BJ)": null, "rev-vdW-DF2": 12.2, "RPBE": 12.2}}, {"celsius": 600, "log10_per_second": {"r²SCAN+rVV10": null, "HSE06-D3(BJ)": null, "rev-vdW-DF2": 12.3, "RPBE": 12.2}}, {"celsius": 800, "log10_per_second": {"r²SCAN+rVV10": null, "HSE06-D3(BJ)": null, "rev-vdW-DF2": 12.3, "RPBE": 12.3}}, {"celsius": 1000, "log10_per_second": {"r²SCAN+rVV10": null, "HSE06-D3(BJ)": null, "rev-vdW-DF2": 12.3, "RPBE": 12.3}}]}]}, "notes": ["HSE06-D3(BJ)'s values are less sure, since the program warned of the surface before the step, the path's start, the saddle and the path's end (dispersion reference change)."], "states": {"about": "All of these are r²SCAN+rVV10's, unless a key names another method. An atom's number is its place in the cell, and a bonded neighbour is any atom within about 1.3 times the sum of the covalent radii, which at a saddle can be a mere contact. Energies count from the surface before the step, with any arriving gas far away. An imaginary wavenumber is from DFT's curvature along a direction that the optimiser's model gave, so its size is a lower limit. Stiff vibrations are the harmonic ones above 1300 cm⁻¹, of the atoms around the reacting bonds alone. Bader's charges are left out where their basins were doubtful, and on a slab with covalent bonds between like atoms, where their signs can mislead. Löwdin's are on another scale, and are too positive by the electrons that their orbitals miss, as their mean shows. A slab's gap and edges are those of the whole thin slab at its k-points, surface states and underside included, so they aren't the material's own. Those points omit Γ, so they can overstate even the slab's gap, and serve only to compare states. Where a molecule has no bound empty level, its LUMO is a state of its box. The dipole is the whole cell's, and is positive where its positive end is on top.", "in_order": [{"state": "the surface before the step", "is": "a minimum", "bonded_neighbours_Å": {"Si11": "Si12 2.34, Si23 2.37, Si27 2.37", "Si12": "Si24 2.30, Si28 2.30, Si11 2.34"}, "loewdin_charges_e": {"Si11": -0.12, "Si12": 0.26, "mean of all atoms": 0.04}, "gap_eV": {"r²SCAN+rVV10": 0.88, "HSE06-D3(BJ)": 1.29}, "band_edges_from_the_vacuum_eV": {"r²SCAN+rVV10": {"highest_filled": -5.46, "lowest_empty": -4.58}, "HSE06-D3(BJ)": {"highest_filled": -5.64, "lowest_empty": -4.36}}, "dipole_e_Å": -0.28}, {"state": "the arriving gas", "is": "a molecule of BH₃", "lengths_Å": {"B145–H146": 1.19}, "stiff_vibrations_per_cm": [2560, 2691, 2692], "bonded_neighbours_Å": {"B145": "H147 1.19, H148 1.19, H146 1.19", "H146": "B145 1.19"}, "loewdin_charges_e": {"B145": 0.02, "H146": 0.06, "mean of all atoms": 0.05}, "homo_lumo_gap_eV": {"r²SCAN+rVV10": 6.27, "HSE06-D3(BJ)": 7.17}}, {"state": "the path's start", "is": "a minimum", "energy_eV": -2.12, "lengths_Å": {"B145–Si11": 2.03, "H146–Si12": 1.61, "B145–H146": 1.41}, "stiff_vibrations_per_cm": [1330, 1713, 2539, 2630], "bonded_neighbours_Å": {"Si11": "B145 2.03, Si27 2.32, Si23 2.32, Si12 2.38", "Si12": "H146 1.61, B145 2.26, Si24 2.32, Si28 2.32, Si11 2.38", "B145": "H147 1.20, H148 1.20, H146 1.41, Si11 2.03, Si12 2.26", "H146": "B145 1.41, Si12 1.61"}, "loewdin_charges_e": {"Si11": 0.15, "Si12": 0.32, "B145": -0.48, "H146": 0.1, "mean of all atoms": 0.04}, "gap_eV": {"r²SCAN+rVV10": 0.92, "HSE06-D3(BJ)": 1.32}, "dipole_e_Å": -0.31, "other_bonds_since_the_reactants": "Si12–B145 formed"}, {"state": "the saddle", "is": "a saddle", "energy_eV": -2.04, "lengths_Å": {"B145–Si11": 1.97, "H146–Si12": 1.52, "B145–H146": 1.91}, "angles_deg": {"H146–B145–Si11": 104, "B145–H146–Si12": 90}, "imaginary_wavenumber_per_cm": 300, "stiff_vibrations_per_cm": [2021, 2564, 2662], "bonded_neighbours_Å": {"Si11": "B145 1.97, Si27 2.32, Si23 2.32, Si12 2.43", "Si12": "H146 1.52, Si28 2.32, Si24 2.32, Si11 2.43, B145 2.45", "B145": "H147 1.19, H148 1.19, Si11 1.97, Si12 2.45", "H146": "Si12 1.52"}, "loewdin_charges_e": {"Si11": 0.19, "Si12": 0.23, "B145": -0.35, "H146": 0.03, "mean of all atoms": 0.04}, "gap_eV": {"r²SCAN+rVV10": 0.92, "HSE06-D3(BJ)": 1.33}, "dipole_e_Å": -0.3}, {"state": "the path's end", "is": "a minimum", "energy_eV": -2.08, "lengths_Å": {"B145–Si11": 1.94, "H146–Si12": 1.5, "B145–H146": 2.55}, "stiff_vibrations_per_cm": [2139, 2571, 2667], "bonded_neighbours_Å": {"Si11": "B145 1.94, Si23 2.32, Si27 2.32, Si12 2.47", "Si12": "H146 1.50, Si28 2.33, Si24 2.33, Si11 2.47", "B145": "H148 1.19, H147 1.19, Si11 1.94", "H146": "Si12 1.50"}, "loewdin_charges_e": {"Si11": 0.22, "Si12": 0.2, "B145": -0.28, "H146": -0.02, "mean of all atoms": 0.04}, "gap_eV": {"r²SCAN+rVV10": 0.92, "HSE06-D3(BJ)": 1.33}, "dipole_e_Å": -0.29}]}, "structures": {"about": "Positions in Å of the reacting groups and the atoms that hold them, with the vacuum along +z. The slab is periodic in its plane, so two bonded atoms may be printed a cell apart. The minima and saddles are r²SCAN+rVV10's.", "the path's start": "Si11 8.06 7.46 15.25; Si12 10.42 7.46 14.94; Si23 7.55 5.61 13.94; Si24 11.07 5.45 13.97; Si27 7.55 9.30 13.94; Si28 11.07 9.46 13.97; B145 9.27 7.46 16.88; H146 10.64 7.46 16.54; H147 9.26 6.41 17.47; H148 9.25 8.50 17.47", "the saddle": "Si11 8.11 7.46 15.21; Si12 10.53 7.46 15.07; Si23 7.56 5.60 13.93; Si24 11.07 5.48 13.97; Si27 7.56 9.31 13.93; Si28 11.07 9.44 13.97; B145 8.99 7.46 16.97; H146 10.86 7.46 16.56; H147 9.15 6.42 17.53; H148 9.14 8.50 17.53", "the path's end": "Si11 8.12 7.46 15.21; Si12 10.59 7.46 15.15; Si23 7.56 5.60 13.92; Si24 11.07 5.51 13.97; Si27 7.56 9.31 13.92; Si28 11.07 9.41 13.97; B145 8.66 7.45 17.07; H146 11.15 7.46 16.54; H147 8.87 6.42 17.62; H148 8.87 8.49 17.62"}, "notes_on_the_results": {"doubts": ["The program warned of the lowest product in HSE06-D3(BJ) (dispersion reference change)."]}, "run_times": ["relaxations with the learned potential PET-MAD and D3(BJ) (144 atoms): 42 s on 8 vCPUs (AMD EPYC).", "r²SCAN+rVV10 relaxation in our DFT code, with the learned potential PET-MAD choosing the steps, 8 runs (144 to 148 atoms): 58 to 251 s each on 16 vCPUs (AMD EPYC, Intel Xeon).", "r²SCAN+rVV10 single point in our DFT code, with a search for lower electronic states, 11 runs (144 to 148 atoms): 122 to 376 s each on 16 vCPUs (AMD EPYC, AMD EPYC 9755, Intel Xeon, Intel Xeon Platinum 8488C).", "search for the step's paths with the learned potential PET-MAD and D3(BJ), 2 runs (148 to 162 atoms): 4,120 to 6,671 s each on 16 vCPUs (AMD EPYC).", "r²SCAN+rVV10 relaxation of a molecule in our DFT code, with the learned potential PET-MAD choosing the steps (4 atoms): 18 s on 8 vCPUs (AMD EPYC).", "r²SCAN+rVV10 single point of a molecule in our DFT code, with a search for lower electronic states (4 atoms): 20 s on 8 vCPUs (AMD EPYC).", "r²SCAN+rVV10 search for saddles and their ends in our DFT code, with the learned potential PET-MAD choosing the steps (148 atoms): 792 s on 16 vCPUs (AMD EPYC).", "search for the lowest product with the learned potential PET-MAD and D3(BJ) (148 atoms): 218 s on 16 vCPUs (Intel Xeon).", "rev-vdW-DF2 single point in our DFT code, with a search for lower electronic states, 2 runs (144 to 148 atoms): 60 to 62 s each on 16 vCPUs (AMD EPYC).", "RPBE single point in our DFT code, with a search for lower electronic states, 2 runs (144 to 148 atoms): 50 to 66 s each on 16 vCPUs (AMD EPYC).", "HSE06-D3(BJ) single point in our DFT code, with a search for lower electronic states (148 atoms): 24 s on one H100.", "rev-vdW-DF2 single point of a molecule in our DFT code, with a search for lower electronic states (4 atoms): 9 s on 8 vCPUs (AMD EPYC).", "RPBE single point of a molecule in our DFT code, with a search for lower electronic states (4 atoms): 6 s on 8 vCPUs (AMD EPYC).", "HSE06-D3(BJ) single point of a molecule in our DFT code, with a search for lower electronic states (4 atoms): 12 s on 8 vCPUs (AMD EPYC).", "HSE06-D3(BJ) single point in our DFT code, with a search for lower electronic states (144 atoms): 20 s on one H200.", "rev-vdW-DF2 single points on 3 structures in our DFT code, with a search for lower electronic states (148 atoms): 283 s on 16 vCPUs (AMD EPYC).", "RPBE single points on 3 structures in our DFT code, with a search for lower electronic states (148 atoms): 214 s on 16 vCPUs (AMD EPYC).", "HSE06-D3(BJ) single points on 3 structures in our DFT code, with a search for lower electronic states (148 atoms): 54 s on one H200.", "r²SCAN+rVV10 force constants by finite differences in our DFT code, 4 runs (144 to 148 atoms): 403 to 959 s each on 16 vCPUs (AMD EPYC).", "r²SCAN+rVV10 force constants by finite differences in our DFT code (4 atoms): 39 s on 8 vCPUs (AMD EPYC)."]}